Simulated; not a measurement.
{"formula": "Ag3HBr4", "space_group": "P2_1", "property": "electric field gradients and quadrupole couplings", "method": {"name": "r²SCAN+rVV10", "program": "dft", "known_error": "In our tests on 74 crystals, 83 quadrupole couplings of various elements lay typically 10% from the measured ones, and within 25% four times in five, though small ones can be far off."}, "notes": ["The gradients are for atoms at rest. Vzz is the tensor's principal value of largest size. A coupling is the size of eQVzz/h, for the isotope's tabulated quadrupole moment Q (Stone, IAEA, INDC(NDS)-0833, 2021). A site's number counts its element's sites in the structure's order.", "Our tests had no ²H.", "The remaining notes are on the crystal's structure and ground state.", "r²SCAN+rVV10 puts Cu's and Ag's filled d levels too high, so such a compound's gap is typically 1 to 2 eV too narrow, and can close."], "caution": "Some of these results are doubtful; see the notes after them.", "values": {"sites": {"Ag1": {"Vzz_1e21_V_per_m2": 5.95, "asymmetry": 0.92}, "Ag2": {"Vzz_1e21_V_per_m2": -4.49, "asymmetry": 0.85}, "Ag3": {"Vzz_1e21_V_per_m2": -7.82, "asymmetry": 0.71}, "H": {"Vzz_1e21_V_per_m2": 1.22, "asymmetry": 0.06, "isotope": "2H", "quadrupole_coupling_size_MHz": 0.084, "highest_NQR_line_MHz": 0.065}, "Br1": {"Vzz_1e21_V_per_m2": -24.2, "asymmetry": 0.6, "Vzz_axis": "at 84° to its shortest bond (to Ag)", "isotope": "79Br", "quadrupole_coupling_size_MHz": 181, "highest_NQR_line_MHz": 95.7}, "Br2": {"Vzz_1e21_V_per_m2": -9.14, "asymmetry": 0.94, "Vzz_axis": "at 85° to its shortest bond (to Ag)", "isotope": "79Br", "quadrupole_coupling_size_MHz": 68.2, "highest_NQR_line_MHz": 38.8}, "Br3": {"Vzz_1e21_V_per_m2": 49.2, "asymmetry": 0.59, "Vzz_axis": "along c (towards a neighbouring H)", "isotope": "79Br", "quadrupole_coupling_size_MHz": 367, "highest_NQR_line_MHz": 194}, "Br4": {"Vzz_1e21_V_per_m2": -7.76, "asymmetry": 0.77, "Vzz_axis": "at 36° to the line to its nearest atom, an H", "isotope": "79Br", "quadrupole_coupling_size_MHz": 57.9, "highest_NQR_line_MHz": 31.7}}}, "structure": {"cell": {"a": 7.026, "b": 7.239, "c": 7.633, "beta": 93.42}, "sites": [["Ag", "2a", 0.1967, 0.0396, 0.4633], ["Ag", "2a", 0.2083, 0.5584, 0.446], ["Ag", "2a", 0.1604, 0.5, 1.0577], ["H", "2a", 0.4359, 0.259, 0.865], ["Br", "2a", 0.0639, 0.8161, 0.1882], ["Br", "2a", 0.0722, 0.7915, 0.6996], ["Br", "2a", 0.4382, 0.2406, 1.0596], ["Br", "2a", 0.4442, 0.2939, 0.5871]], "relaxed_in": "r²SCAN+rVV10", "starting_structure": "a calculated one from the Alexandria database"}, "ground_state": {"method": "r²SCAN+rVV10", "program": "dft", "energy_above_hull_meV_per_atom": 58, "magnetic_order": "none"}, "notes_on_the_results": {"notes": ["By Löwdin's projections, Br1's p orbital along the axis of Vzz holds 1.97 electrons, and the two across it 1.79 each on average; Br2's p orbital along the axis of Vzz holds 1.89 electrons, and the two across it 1.83 each on average; Br3's p orbital along the axis of Vzz holds 1.39 electrons, and the two across it 1.93 each on average. These counts move charge from anions to cations, so they compare only between sites with like neighbours, and to about 0.03 electron. In our tests such counts followed large changes of a gradient, but not always those of about 10%.", "Where the asymmetry is near 1, Vzz's sign and axis say little.", "The remaining notes are on the crystal's structure and ground state.", "The crystal's relaxation moved far from the starting structure."]}, "run_times": {"this_property": ["r²SCAN+rVV10 single point with electric field gradients (16 atoms, 120 k-points): 26 s on 16 vCPUs (Intel Xeon).", "r²SCAN+rVV10 single point (16 atoms, 120 k-points): 27 s on 16 vCPUs (Intel Xeon).", "Together these used 14 vCPU-minutes."]}}